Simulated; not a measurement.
{"material": "amorphous SiO₂/largely crystalline HfO₂ with an oxide layer of 75% Ca and 25% Ra", "family": "dipole layers between amorphous silica and largely crystalline hafnia", "design": {"dopant": "Ca", "codopant": "Ra", "share": 25}, "added_cations_1e14_per_cm2": {"Ca": 5.44, "Ra": 1.81}, "method": "Learned potentials made this structure. NEP89 quenched the two films, and PET-MAD relaxed them, and then, with every mass set to 25 u, melted the middle of the stack at 5000 K, held it at 3200 K for 4.5 ps, cooled it to 1400 K in 9 ps and then to 100 K, and relaxed it. r²SCAN at 500 eV (PAW, Γ point, dipole correction) then relaxed it for up to 12 steps, towards 0.12 eV/Å. Atoms tagged 0 stayed where the potentials put them, and those tagged 2 moved as one body. The undoped stacks' and crystalline oxides' values were calculated beforehand in the DFT code, with the same PAW files. A threshold shift is the vacuum step of a blank, which is the same stack with a layer of HfO₂, less this stack's.", "check_against_measurements": "This method missed its check: for six elements, differences between mean shifts were 0.32 V off, where 0.25 was allowed and predicting no change gives 0.44. That supports a large change's direction, and not its size. The other quantities are unchecked. No measured shift was compared for Ca. No measured shift was compared for Ra.", "limits": "There is no silicon channel, gate metal or fixed charge, and the layer was put at the interface by hand. The potentials have no explicit long-range electrostatics. PET-MAD's energies favour large dipoles more than r²SCAN's do, so it probably exaggerates differences between layers. The slab's free faces can set its gap. The melt's height is fixed by an assumed volume for each oxide, which the added thickness mostly repeats.", "note": "This is one small glass. Its step scatters from glass to glass by 0.6 to 1.2 V, depending on the layer, so only the mean of many is a prediction. A state's shares are as the DFT code divides it among the atoms, and another division would give other shares.", "zero_of_the_shifts": "The blank only adds HfO₂ to HfO₂, which should shift nothing, yet its vacuum step lies 0.26 ± 0.05 V from that of the stack with no layer, for an unknown cause. So the zero of these shifts is unsure by about that much, and those from the blank were mostly more negative than the measured ones.", "threshold_shift_of_all_cells_V": {"mean": -1.107, "standard_error": 0.083, "cells": 127, "mean_from_the_stack_with_no_layer": -0.846}, "r2SCAN": {"vacuum_step_hafnia_less_silica_eV": 0.483, "slab_gap_eV": 3.149, "highest_filled_state_shares": {"O": 0.95, "Si": 0.0, "Hf": 0.05, "Ca": 0.0, "Ra": 0.0}, "lowest_empty_state_shares": {"O": 0.59, "Si": 0.09, "Hf": 0.02, "Ca": 0.26, "Ra": 0.05}, "threshold_shift_V": -2.109, "largest_force_left_eV_per_angstrom": 0.114, "dopants": {"Ca": {"effective_coordination_number": 4.84, "oxygen_bond_angstrom": 2.33, "share_of_its_oxygens_on_Si": 0.6, "share_of_its_oxygens_on_Hf": 0.48}, "Ra": {"effective_coordination_number": 4.58, "oxygen_bond_angstrom": 2.753, "share_of_its_oxygens_on_Si": 0.2, "share_of_its_oxygens_on_Hf": 0.8}}, "Si_O_Si_bridges": 43, "oxygens_on_one_Si": 10, "O_O_bonds": 0}, "structure_from_the_learned_potentials": {"cell_angstrom": [10.5, 10.5, 29.0], "elements": "O Si O O O O O O O O O O O Si Si Si O O Si Si O O O O Si Si O Si Si O Si O Si O O O O Si O Si Si O O O Si O O O O O Si O O O O O O O Si O Si O Si O O Si Si Si Si O O O O Hf O O O Hf O O O Hf O O Hf O O Hf Hf O O Hf O O O O Hf O O O O Hf Hf O Hf O Hf Hf O Hf O O O Hf O O Hf O O Hf O O O Hf Hf O Hf O O O O Hf Hf O O Hf O O O O O Hf O O O Ca O Ra Ca Ca Ra Ca O O Ca Ca O O O O", "tags": "1001100011101111001100100000111001101100011111010110100111100001110011001211212221112211222111111221212222212112122211212211211122122112211122211111111111111111", "positions_angstrom": [[8.822, 9.627, 12.335], [8.002, 7.991, 6.014], [7.133, 3.147, 7.385], [8.001, 6.498, 9.465], [2.332, 6.174, 10.83], [8.863, 3.274, 5.478], [6.727, 7.056, 5.628], [1.797, 2.548, 8.464], [1.7, 8.233, 9.186], [4.059, 7.879, 9.89], [3.57, 4.508, 12.526], [3.029, 1.208, 6.55], [8.934, 1.334, 14.802], [9.712, 8.613, 11.505], [0.982, 2.843, 11.862], [5.856, 9.68, 11.853], [7.755, 9.486, 5.353], [6.931, 1.698, 5.129], [3.931, 2.969, 12.138], [4.969, 0.561, 13.609], [6.109, 5.636, 7.761], [7.339, 0.576, 7.489], [0.084, 2.526, 10.521], [2.779, 5.827, 8.366], [5.842, 5.8, 6.174], [6.678, 1.872, 8.256], [9.803, 2.257, 7.933], [6.895, 0.259, 5.93], [4.169, 9.492, 9.665], [9.535, 7.08, 12.024], [2.227, 5.475, 12.276], [10.271, 7.116, 8.146], [10.006, 3.238, 6.615], [0.802, 0.875, 15.409], [7.231, 4.248, 9.726], [5.298, 10.439, 5.932], [4.275, 2.012, 13.413], [6.776, 3.102, 10.781], [10.113, 4.796, 7.061], [2.876, 5.554, 6.766], [8.895, 7.682, 8.804], [7.105, 1.808, 9.822], [7.802, 3.29, 11.989], [4.403, 9.78, 12.732], [1.422, 9.606, 10.03], [10.499, 3.47, 15.593], [8.03, 8.326, 7.599], [6.481, 8.258, 11.965], [1.516, 6.285, 6.181], [6.415, 0.497, 12.75], [10.41, 2.085, 14.816], [4.183, 9.732, 8.098], [5.513, 10.079, 10.329], [0.881, 2.665, 5.966], [4.234, 6.1, 6.043], [9.274, 8.736, 9.923], [2.35, 6.528, 13.43], [2.888, 10.24, 10.315], [2.726, 6.999, 9.503], [3.01, 3.944, 6.573], [10.464, 6.344, 6.722], [6.355, 4.455, 5.358], [4.367, 0.51, 7.136], [2.503, 2.401, 11.573], [0.589, 0.262, 9.22], [6.529, 5.689, 9.347], [2.219, 2.569, 6.885], [7.271, 3.165, 5.773], [0.439, 1.856, 9.03], [5.555, 5.933, 10.547], [9.401, 7.14, 5.716], [5.075, 1.674, 8.039], [0.305, 9.927, 19.915], [9.258, 9.99, 23.443], [3.979, 4.579, 20.073], [0.552, 1.945, 20.136], [5.758, 8.527, 22.05], [9.216, 5.896, 19.791], [2.258, 0.75, 21.863], [2.259, 3.275, 22.052], [7.509, 0.784, 23.819], [5.628, 8.905, 15.966], [0.241, 2.184, 13.132], [9.755, 8.551, 14.728], [7.507, 7.408, 22.34], [4.006, 6.035, 23.811], [2.194, 7.062, 18.263], [4.014, 8.401, 18.64], [2.258, 9.992, 23.445], [4.009, 8.842, 23.871], [9.256, 0.744, 21.86], [5.814, 0.577, 19.675], [5.923, 7.62, 14.566], [7.532, 1.901, 20.177], [3.973, 1.916, 20.242], [7.648, 4.786, 19.322], [3.994, 3.174, 18.583], [4.008, 0.784, 23.815], [2.258, 8.525, 22.053], [9.292, 7.402, 18.317], [5.759, 6.001, 21.858], [2.168, 5.583, 19.635], [4.008, 2.16, 22.344], [9.258, 3.27, 22.055], [5.758, 4.744, 23.44], [7.505, 3.594, 23.87], [4.007, 7.411, 22.342], [9.277, 0.831, 19.74], [7.507, 8.842, 23.867], [7.436, 8.359, 18.497], [4.056, 7.081, 20.155], [0.509, 3.591, 23.87], [9.4, 1.095, 17.758], [5.759, 9.993, 23.443], [9.26, 8.521, 22.052], [0.505, 6.032, 23.82], [9.551, 10.035, 15.935], [5.4, 4.469, 17.973], [9.262, 5.994, 21.859], [2.295, 0.606, 19.794], [2.252, 5.999, 21.861], [4.009, 3.594, 23.87], [7.694, 9.937, 19.643], [0.656, 8.4, 18.736], [0.508, 7.405, 22.345], [4.134, 9.915, 20.052], [5.743, 5.673, 19.594], [5.687, 9.582, 18.1], [0.509, 8.841, 23.871], [7.508, 6.035, 23.811], [7.715, 9.159, 16.516], [2.258, 4.743, 23.443], [7.507, 2.157, 22.345], [5.827, 7.133, 18.105], [3.79, 8.53, 16.518], [0.508, 2.156, 22.344], [5.758, 3.276, 22.049], [2.342, 9.57, 18.491], [7.43, 7.186, 20.212], [0.22, 4.754, 19.224], [5.761, 0.75, 21.863], [9.258, 4.742, 23.444], [0.506, 0.782, 23.815], [0.903, 4.471, 12.121], [2.445, 4.341, 18.019], [7.98, 7.919, 13.632], [5.505, 1.778, 18.125], [7.463, 3.109, 17.245], [8.586, 1.235, 12.554], [9.098, 5.103, 11.089], [0.958, 6.649, 15.58], [4.82, 6.903, 12.517], [5.064, 0.209, 15.162], [0.544, 7.06, 20.289], [0.68, 2.95, 17.855], [2.562, 10.498, 16.436], [2.542, 1.649, 18.044], [5.19, 2.97, 11.146], [0.75, 9.206, 11.437], [0.509, 9.092, 16.868]]}, "structure_after_r2SCAN": {"cell_angstrom": [10.5, 10.5, 29.0], "elements": "O Si O O O O O O O O O O O Si Si Si O O Si Si O O O O Si Si O Si Si O Si O Si O O O O Si O Si Si O O O Si O O O O O Si O O O O O O O Si O Si O Si O O Si Si Si Si O O O O Hf O O O Hf O O O Hf O O Hf O O Hf Hf O O Hf O O O O Hf O O O O Hf Hf O Hf O Hf Hf O Hf O O O Hf O O Hf O O Hf O O O Hf Hf O Hf O O O O Hf Hf O O Hf O O O O O Hf O O O Ca O Ra Ca Ca Ra Ca O O Ca Ca O O O O", "tags": "1001100011101111001100100000111001101100011111010110100111100001110011001211212221112211222111111221212222212112122211212211211122122112211122211111111111111111", "positions_angstrom": [[8.831, 9.622, 12.35], [8.002, 7.991, 6.014], [7.133, 3.147, 7.385], [8.022, 6.471, 9.44], [2.265, 6.138, 10.801], [8.863, 3.274, 5.478], [6.727, 7.056, 5.628], [1.797, 2.548, 8.464], [1.691, 8.233, 9.181], [4.052, 7.852, 9.856], [3.62, 4.462, 12.49], [3.029, 1.208, 6.55], [9.085, 1.238, 14.925], [9.707, 8.612, 11.501], [1.027, 2.811, 11.916], [5.89, 9.633, 11.888], [7.755, 9.486, 5.353], [6.931, 1.698, 5.129], [3.963, 2.914, 12.143], [5.006, 0.519, 13.648], [6.109, 5.636, 7.761], [7.339, 0.576, 7.489], [0.124, 2.541, 10.548], [2.779, 5.827, 8.366], [5.842, 5.8, 6.174], [6.678, 1.872, 8.256], [9.803, 2.257, 7.933], [6.895, 0.259, 5.93], [4.185, 9.461, 9.67], [9.537, 7.07, 11.976], [2.299, 5.462, 12.267], [10.271, 7.116, 8.146], [10.006, 3.238, 6.615], [0.99, 0.756, 15.444], [7.222, 4.236, 9.747], [5.298, 10.439, 5.932], [4.317, 1.978, 13.436], [6.804, 3.065, 10.794], [10.113, 4.796, 7.061], [2.876, 5.554, 6.766], [8.895, 7.682, 8.804], [7.122, 1.794, 9.806], [7.833, 3.253, 12.0], [4.436, 9.745, 12.765], [1.433, 9.606, 10.035], [10.686, 3.347, 15.692], [8.03, 8.326, 7.599], [6.538, 8.228, 12.048], [1.516, 6.285, 6.181], [6.438, 0.477, 12.76], [10.572, 1.97, 14.91], [4.183, 9.732, 8.098], [5.537, 10.007, 10.352], [0.881, 2.665, 5.966], [4.234, 6.1, 6.043], [9.253, 8.745, 9.917], [2.53, 6.523, 13.401], [2.909, 10.217, 10.321], [2.708, 6.99, 9.513], [3.01, 3.944, 6.573], [10.464, 6.344, 6.722], [6.355, 4.455, 5.358], [4.367, 0.51, 7.136], [2.536, 2.347, 11.58], [0.606, 0.273, 9.231], [6.536, 5.682, 9.36], [2.219, 2.569, 6.885], [7.271, 3.165, 5.773], [0.44, 1.866, 9.053], [5.57, 5.95, 10.56], [9.401, 7.14, 5.716], [5.075, 1.674, 8.039], [0.504, 9.656, 20.023], [9.495, 9.711, 23.569], [4.222, 4.31, 20.219], [0.788, 1.676, 20.256], [5.995, 8.248, 22.176], [9.455, 5.644, 19.919], [2.495, 0.47, 21.989], [2.496, 2.996, 22.177], [7.745, 0.504, 23.945], [5.806, 8.883, 16.068], [0.312, 2.122, 13.186], [9.955, 8.518, 14.732], [7.744, 7.129, 22.465], [4.243, 5.755, 23.936], [2.416, 6.828, 18.352], [4.235, 8.15, 18.755], [2.495, 9.713, 23.57], [4.246, 8.563, 23.996], [9.493, 0.465, 21.986], [6.056, 0.328, 19.787], [6.071, 7.583, 14.655], [7.76, 1.63, 20.291], [4.207, 1.64, 20.364], [7.89, 4.544, 19.466], [4.238, 2.927, 18.718], [4.245, 0.505, 23.94], [2.495, 8.246, 22.178], [9.522, 7.125, 18.383], [5.996, 5.722, 21.984], [2.428, 5.353, 19.758], [4.245, 1.88, 22.47], [9.495, 2.991, 22.18], [5.995, 4.464, 23.566], [7.742, 3.315, 23.995], [4.243, 7.131, 22.467], [9.504, 0.578, 19.863], [7.744, 8.563, 23.992], [7.663, 8.087, 18.584], [4.246, 6.81, 20.26], [0.746, 3.312, 23.995], [9.653, 0.873, 17.872], [5.996, 9.714, 23.569], [9.496, 8.242, 22.177], [0.742, 5.753, 23.945], [9.747, 9.897, 16.053], [5.638, 4.222, 18.107], [9.498, 5.714, 21.984], [2.52, 0.358, 19.922], [2.489, 5.719, 21.986], [4.246, 3.314, 23.995], [7.937, 9.675, 19.699], [0.866, 8.152, 18.84], [0.744, 7.126, 22.47], [4.381, 9.638, 20.148], [5.985, 5.405, 19.725], [5.916, 9.33, 18.178], [0.746, 8.562, 23.997], [7.744, 5.756, 23.937], [7.92, 8.978, 16.578], [2.494, 4.463, 23.568], [7.744, 1.878, 22.471], [6.03, 6.894, 18.268], [3.998, 8.382, 16.6], [0.745, 1.877, 22.469], [5.995, 2.997, 22.175], [2.55, 9.319, 18.624], [7.685, 6.956, 20.321], [0.471, 4.5, 19.395], [5.998, 0.471, 21.988], [9.495, 4.462, 23.569], [0.743, 0.502, 23.941], [0.975, 4.437, 12.189], [2.694, 4.109, 18.148], [8.132, 7.902, 13.748], [5.722, 1.51, 18.242], [7.726, 2.87, 17.38], [8.624, 1.218, 12.724], [9.128, 5.086, 11.108], [1.262, 6.527, 15.717], [4.933, 6.845, 12.715], [5.166, 0.144, 15.188], [0.785, 6.828, 20.398], [0.916, 2.743, 17.996], [2.656, 10.29, 16.591], [2.754, 1.409, 18.174], [5.224, 2.905, 11.153], [0.746, 9.202, 11.427], [0.69, 8.92, 16.969]]}, "run_times": ["melt and quench of 2 cells with the learned potential PET-MAD, 64 runs (160 atoms): 3,443 to 6,582 s each on 4 vCPUs (AMD EPYC, Intel Xeon).", "r²SCAN relaxation, 127 runs (160 atoms): 231 to 2,718 s each on 16 vCPUs (AMD EPYC, Intel Xeon).", "HSE06 single point, 4 runs (160 atoms): 812 to 946 s each on 16 vCPUs (Intel Xeon)."]}